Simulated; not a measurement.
{"formula": "LaYNi2P2", "space_group": "P-3m1", "property": "band gap", "method": {"name": "HSE06, without phonons or spin–orbit coupling", "program": "dft", "known_error": "In our tests HSE06 closed several narrow gaps, of up to 0.3 eV, and an optical one of 0.75 eV. A zero can also be false where the real crystal has a lower symmetry."}, "structure": {"cell": {"a": 3.933, "c": 8.027}, "sites": [["La", "1a", 0, 0, 0], ["Y", "1b", 0, 0, 0.5], ["Ni", "2d", "1/3", "2/3", 0.2581], ["P", "2d", "1/3", "2/3", 0.7337]], "relaxed_in": "r²SCAN", "starting_structure": "a calculated one from the Alexandria database"}, "values": {"band_gap_eV": 0.0}, "ground_state": {"method": "r²SCAN", "program": "dft", "energy_above_hull_meV_per_atom": 3, "band_gap_eV": 0.0, "magnetic_order": "none"}, "run_times": {"this_property": ["HSE06 single point with band energies (6 atoms, 196 k-points, bands at 4 k-points): 20 s on 16 vCPUs (AMD EPYC)."]}}